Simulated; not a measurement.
{"defect": "a dangling bond on Ga, backed by three N", "passivant": "F", "place": "0.7 Å into the GaN from interface 1, the Ga face, (0001), of GaN under HfO₂", "stack": "HfO₂ on GaN(0001)", "series": ["one dangling bond's passivants (at H165, a dangling bond on Ga, backed by three N) in a stack of HfO₂ on GaN(0001), by the passivant", "F on the dangling bonds in a stack of HfO₂ on GaN(0001)"], "model": "The clean cell has 263 atoms and is 11.5 × 11.5 Å in the plane. It repeats 13 Å of GaN and 10 Å of amorphous HfO₂, with no vacuum. The cell is a periodic stack of 13 Å of GaN(0001), at its own r²SCAN lattice in the plane, and 10 Å of amorphous HfO₂, of about 9.7 g/cm³. The channel's two faces have 14 Ga–O, 12 N–Hf, 3 N–H and 1 Ga–H bonds. The film has just enough oxygen to close every shell. The learned potentials NEP89 and PET-MAD melted the film and cooled it over about 110 ps, with restraints that kept the faces' chosen bonds, the layers and a small dipole, and kept it from crystallising. It was chosen from several such quenches for a clean gap and a weak field in the channel, in r²SCAN. r²SCAN made and undid 12 defects in it, to let it settle, and relaxed its atoms and its period. A real interface has many local structures, and this is only one model.", "method": "Plane-wave PAW DFT in our DFT code, with waves that fade out about a cutoff of 510 eV and end at 561, the one k-point (¼, ¼, ¼) and 0.01 eV of Gaussian smearing. The meta-GGA r²SCAN and the screened hybrid HSE06 each relaxed all the atoms, at a fixed lattice. The learned potential PET-MAD, which knows no charge, relaxed 11 starts of the bare defect and 42 with the passivant, and proposed their forms. Rough neutral single points, and then the relaxed states' orbitals, suggested which charges could be stable with the Fermi level between about -1.1 and 4.5 eV on HSE06's scale below. No charge past ±4 was tried, nor past ±2 in a cell that differs from the clean one only by an O atom or an added H. r²SCAN relaxed the likeliest forms, and any that were built by rule, with the charge +1, 0 or −1 when bare and 0 with the passivant. In each charge that the passivated one held, it also relaxed any new form among the lowest two that another learned potential found from those forms and 32 or more distortions. For the passivated defect that search had two rounds, whose starts and forms are counted together, repeats included. The second had more and other distortions, and handed up to twice as many forms to r²SCAN. HSE06 relaxed the lowest of them, and further starts. Each charge's lowest state was then solved again with a free spin and a search for lower electronic states. A charge counts only if it stays at the defect, and its periodic images are removed by this study's own solution of Komsa and Pasquarello's model for layered dielectrics. The single points are only of the charges that HSE06 holds. So small a cell can't show a shallow level. A layer's band edges are calculated apart, in the same functional on a k-mesh, and lined up by the potential at its inner atoms. They are the bulk material's, and lack a thin layer's confinement, though a monolayer's are those of the lone sheet. A crystal's have r²SCAN's shift from spin–orbit coupling, which nothing else has, and a glass's lie in the tails of its bands. No energy has vibrations or temperature.", "known_errors": "Against 10 measured activation energies of H₂'s reaction with dangling bonds and of the H's loss, with zero-point terms, HSE06 was 0.35 eV off on average (16% of their size). That missed our marks, but beat predicting no change between like cases. The others' mean misses were: HISS 0.36 eV (17%), r²SCAN 0.39 eV (18%). At the Si and Ge of a channel, its barriers counted from H₂ in the gas were on average 0.33 eV too low (21%), and its energies to free an H atom 0.48 eV too high (18%). Some of the measured barriers count from H₂ dissolved in the oxide, which could move that first error by 0.1 eV (6%) either way. Those are all in Si, SiGe, SiC or SiO₂, and no other material's, passivant's or step's energy was checked. r²SCAN's anharmonic X–H stretches were on average 2.6% from 12 measured ones, some of them on free surfaces. That failed our check, as it did no better between like cases than predicting no change. Against 10 measured levels of dangling bonds at Si and SiC under SiO₂, HSE06 was 0.58 eV off on average (28% of the gap). That failed our check, as it did no better between like cases than predicting no change. On Si its +1/0 levels were on average 0.31 eV too low (28%), and its 0/−1 levels 0.13 eV too high (12%). On SiC those of a C adatom over a second-layer C, which may not be the measured centre, were 2.01 eV too high (62%). On the hollow site, which was tried afterwards, its +1/0 level was 0.43 eV too low (13%), and its 0/−1 level 0.92 eV too high (28%). Against 46 measured levels of main-group defects in bulk crystals, placed in the middle of such stacks' channels, HSE06 gave a value for 43, and was 0.13 eV off on average (7% of the gap). That missed our marks, but beat predicting no change between like cases. Against 24 measured levels of transition metals placed likewise, HSE06 was 0.18 eV off on average (13% of the gap). That passed our check. Against 9 measured levels in insulators, which are less surely assigned, HSE06 gave a value for 7, and was 0.54 eV off on average (8% of the insulator's calculated gap), mostly too low. That missed our marks, but beat predicting no change between like cases. Against 36 measured valence offsets at insulators, HSE06 was 0.73 eV off on average (36% of their size), mostly too low. That missed our marks, but beat predicting no change between like cases. HSE06's isotropic hyperfine couplings were a median of 22% from 9 measured ones. That missed our marks, but beat predicting no change between like cases. This stack's HSE06 barrier for holes from GaN into amorphous HfO₂, at its (0001) face, is 0.45 eV (75%) over the median of 5 laboratories' measurements, which span 1.1 eV. This stack's HSE06 barrier for holes from GaN into amorphous HfO₂, at its (000-1) face, is 0.71 eV (51%) under one laboratory's measurement. A 4×4 k-mesh moved r²SCAN's formation energies of seven defects by up to 0.03 eV (about 1%) in a stack on Si that is 12 Å wide, and a Si vacancy's by 0.18 eV (about 5%) in one of 11 Å. The search for forms had one round unless the method says two, and it can miss a lower one, above all in a glass. After one round, a harder search put some charge over 0.1 eV lower in r²SCAN in 18 of 70 random defects, by 0.55 eV on average (19% of those formation energies) and up to 1.3. After two, a third round did so in 8 of 50 others, by 0.47 eV on average (23% of those formation energies) and up to 1.0. A state with fewer than two unpaired electrons had our DFT code's light search for lower electronic states, and its standard one lowered none of 180 such states. In 139 defects, VASP's r²SCAN levels on the same structures differed by 0.02 eV on average (0.8% of the first layer's HSE06 gap). In 73 cases drawn at random, a wider search from another seed found a passivated form over 0.1 eV lower in r²SCAN for 21, by up to 3.44 eV (74% of its binding energy). In 69 cases, VASP's r²SCAN binding energy on the same structures differed by 0.03 eV on average (0.5%).", "notes": ["The stack was built round an H atom at this site, so a larger passivant may have less room than one that was there as the insulator grew.", "In each charge the search preferred forms in which the passivant stays as a cap on that atom. One with other bonds can be lower.", "In HSE06 the passivant isn't only a cap, as it also bonds to other atoms: in charge 0, Hf201. Such a charge's energies aren't those of one bond.", "The lone interstitial: In HSE06's charge −1 it brings the new bonds Ga55–F264, Ga56–F264 and Ga58–F264. Charge +4 and +3 is lower in part of the gap, with holes in a new bond between two of the stack's anions beside the F.", "Bare: At a level outside the gap of GaN, one of the two charges would in time give its carrier to those bands. It stays at the defect here, since this thin cell's gap is wider or its own atoms hold it.", "With the passivant: No other charge was run, as no form had an orbital at the defect that could take one in that range. This cell can't show a shallow level.", "With the passivant: The defect may have further levels in its own layer's wider gap, since a charge whose orbital lies in the bands of GaN can't be kept on it here."], "conventions": "Edges, levels and orbitals count from each functional's own valence edge of GaN, where that layer comes nearest to the bare defect, though a lone interstitial inside that layer counts from the edge at its own place. A built-in field makes that edge vary with depth, which moves any energy that changes the charge. A binding energy is what it takes to remove the passivant, and a reaction energy is negative where passivation gives energy off. An energy at an edge or at mid-gap has the Fermi level there in GaN, and each defect in its lowest held charge. Atoms keep their numbers in the clean stack, added ones follow those, and z runs across the layers. Each near atom is at its periodic image nearest the defect, so a bond may cross the cell's edge. An IAO charge is an atom's charge in our DFT code's intrinsic atomic orbitals.", "band_edges_eV": {"HSE06": {"GaN": {"valence": 0.0, "conduction": 3.21}, "amorphous HfO₂": {"valence": -1.06, "conduction": 4.5}}, "HISS": {"GaN": {"valence": 0.0, "conduction": 4.06}, "amorphous HfO₂": {"valence": -1.24, "conduction": 5.12}}, "TASK": {"GaN": {"valence": 0.0, "conduction": 3.11}, "amorphous HfO₂": {"valence": -0.93, "conduction": 4.39}}, "r²SCAN": {"GaN": {"valence": 0.0, "conduction": 2.36}, "amorphous HfO₂": {"valence": -0.84, "conduction": 3.6}}, "G₀W₀ from HSE06, in the bulk crystal, on HSE06's scale, with no like correction to the defect's levels": {"known_error": "G₀W₀'s edges aren't shown to be better than the hybrids'. It has no vertex terms or vibrations, its gap of Si is 1.41 eV, or 26% over the 1.12 measured at room temperature, and a start from r²SCAN made seven crystals' gaps 6 to 15% narrower.", "GaN": {"valence": -0.8, "conduction": 3.11}}}, "binding_energy_eV": {"against a free F atom": {"with both in charge 0": {"HSE06": 5.77, "HISS": 5.97, "r²SCAN": 5.95}, "at the valence edge": {"HSE06": 2.89, "HISS": 2.62, "r²SCAN": 3.76}, "at mid-gap": {"HSE06": 4.49, "HISS": 4.65, "r²SCAN": 4.95}, "at the conduction edge": {"HSE06": 5.77, "HISS": 5.76, "r²SCAN": 5.95}}, "against interstitial F, as found at one place 5.1 Å into the GaN": {"at the valence edge, with that as the fluoride ion": {"HSE06": 4.06, "r²SCAN": 3.98}, "at mid-gap, with that as the fluoride ion": {"HSE06": 4.06, "r²SCAN": 3.98}, "at the conduction edge, with that as the fluoride ion": {"HSE06": 3.73, "r²SCAN": 3.8}, "at the valence edge, with that in its lowest charge, which in HSE06 is +4": {"HSE06": -0.9, "r²SCAN": 1.78}}}, "reaction_energy_at_mid-gap_eV": {"exchanging atoms with F₂ molecules": {"HSE06": -3.72, "HISS": -4.0, "r²SCAN": -4.09}, "from HF, giving off 1/2 H₂": {"HSE06": -0.81, "HISS": -0.96, "r²SCAN": -1.27}}, "effect on the gap of GaN": {"bare, it has a deep level in the gap; with the passivant, it is neutral across the gap": ["HSE06", "HISS", "r²SCAN"]}, "lowest_held_charges_as_the_Fermi_level_rises_through_that_gap": {"bare": {"HSE06": ["+1", "0"], "HISS": ["+1", "0", "−1"], "TASK": ["+1", "0", "−1"], "r²SCAN": ["+1", "0"]}, "passivated": {"HSE06": ["0"], "HISS": ["0"], "r²SCAN": ["0"]}}, "charge_transition_levels_eV": {"bare": {"+1/0": {"HSE06": 2.88, "HISS": 3.35, "TASK": 2.32, "r²SCAN": 2.18}, "0/−1": {"HSE06": 3.3, "HISS": 3.85, "TASK": 2.98, "r²SCAN": 2.68}}, "passivated": "No deep level was found."}, "agreement_of_the_functionals": {"spread_of_the_binding_energy_at_mid-gap": "0.46 eV, or 10% of HSE06's binding energy", "all_give_the_reaction_with_the_elements_one_sign": true, "all_give_one_effect_on_the_gap": true}, "bare_at_mid-gap_in_HSE06": [{"charge": "+1", "net_spin_moment_mu_B": 0, "atoms": [{"atom": "Ga150", "bonds_angstrom": {"N134": 1.873, "N132": 1.874, "N135": 1.882}, "bond_angles_degrees": [116.8, 118.4, 119.1], "iao_charge": 0.96, "iao_charge_in_the_clean_stack": 0.67}], "largest_move_of_a_host_atom_angstrom": {"within 5 Å": 0.47, "beyond": 0.05}, "localised_orbitals": [{"eV": 4.26, "spin": "both", "filling": 0.0, "share_on_the_near_atoms": 0.43, "largest_shares": {"Ga150": 0.23, "N135": 0.04, "N132": 0.04, "N134": 0.04}}], "included_correction_for_periodic_images_eV": 0.09}], "passivated_in_HSE06": [{"charge": "0", "net_spin_moment_mu_B": 0, "atoms": [{"atom": "F264", "bonds_angstrom": {"Ga150": 1.821, "Hf201": 2.733}, "bond_angles_degrees": [135.2], "iao_charge": -0.54}, {"atom": "Ga150", "bonds_angstrom": {"F264": 1.821, "N132": 1.937, "N134": 1.941, "N135": 1.947}, "bond_angles_degrees": [101.4, 105.0, 108.6, 109.9, 112.1, 119.5], "iao_charge": 1.01, "iao_charge_in_the_clean_stack": 0.67}], "new_bonds_angstrom": {"Ga150–F264": 1.82, "Hf201–F264": 2.73}, "largest_move_of_a_host_atom_angstrom": {"within 5 Å": 0.14, "beyond": 0.04}, "included_correction_for_periodic_images_eV": 0.0, "near_atoms_angstrom": {"F264": [-0.11, 0.15, 0.89], "Ga150": [0.11, -0.15, -0.89], "N135": [0.63, 1.62, -1.52], "N132": [-1.64, -0.66, -1.54], "N134": [1.44, -1.44, -1.49], "Ga144": [-0.75, 2.83, -0.96], "O159": [-0.9, 2.81, 0.94], "Ga147": [-2.98, 0.61, -0.86], "O162": [-3.09, 0.57, 1.0], "Ga136": [2.4, 2.12, -0.86], "Ga146": [-2.09, -2.45, -0.96], "Hf201": [-1.8, 1.67, 2.41], "Ga149": [0.95, -3.21, -0.81], "Ga139": [3.21, -0.88, -0.98], "O259": [-1.99, -0.35, 2.91], "Ga120": [0.61, 1.61, -3.49], "Ga117": [-1.63, -0.68, -3.5], "O175": [-0.21, 1.38, 3.75], "Ga119": [1.45, -1.45, -3.47]}}], "run_times": ["r²SCAN relaxation in our DFT code, 6 runs (262 to 263 atoms): 158 to 1,145 s each on 16 vCPUs (AMD EPYC, Intel Xeon).", "search of the defect's forms with the learned potential PET-MAD, 5 runs (262 to 264 atoms): 109 to 446 s each on 16 vCPUs (AMD EPYC, Intel Xeon).", "r²SCAN single point with a search for lower states in our DFT code, 4 runs (262 to 263 atoms): 174 to 245 s each on 32 vCPUs (AMD EPYC).", "r²SCAN rough single points on the proposed forms in our DFT code, 11 runs (262 to 264 atoms): 50 to 320 s each on 16 vCPUs (AMD EPYC, AMD EPYC 9755, Intel Xeon, Intel Xeon 6975P-C, Intel Xeon Platinum 8488C).", "HSE06 relaxation in our DFT code (263 atoms): 33 s on one H200.", "HSE06 single point with a search for lower states in our DFT code, 4 runs (262 to 263 atoms): 1,140 to 4,549 s each on 32 vCPUs (AMD EPYC, AMD EPYC 9755, Intel Xeon).", "HSE06 relaxation in our DFT code, 3 runs (262 atoms): 409 to 1,496 s each on 32 vCPUs (AMD EPYC 9755, Intel Xeon).", "HISS single point with a search for lower states in our DFT code, 4 runs (262 to 263 atoms): 69 to 80 s each on one H100.", "HISS single point with a search for lower states in our DFT code (263 atoms): 1,463 s on 32 vCPUs (AMD EPYC).", "TASK single point with a search for lower states in our DFT code, 3 runs (262 atoms): 18 to 29 s each on one H100.", "TASK single point with a search for lower states in our DFT code (263 atoms): 170 s on 32 vCPUs (AMD EPYC).", "r²SCAN relaxation in our DFT code, 29 runs (263 to 264 atoms): 14 to 32 s each on one H100.", "relaxations with a learned potential, and not DFT, 11 runs (263 to 264 atoms): 4 to 21 s each on one shared H100.", "r²SCAN single point with a search for lower states in our DFT code, 7 runs (263 to 264 atoms): 18 to 29 s each on one H100.", "HSE06 relaxation in our DFT code, 9 runs (263 to 264 atoms): 20 to 46 s each on one H100.", "HSE06 single point with a search for lower states in our DFT code, 7 runs (263 to 264 atoms): 58 to 119 s each on one H100."]}